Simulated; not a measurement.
{"formula": "Y4Ni6Al23", "space_group": "C2/m", "property": "a calculation that gave no result", "of": {"calculation": "the Boltzmann equation for a metal", "settings": {"spin-orbit": false, "functional": "PBEsol"}}, "method": {"name": "An attempt at harmonic phonons and their coupling to the electrons by linear response in PBEsol, without spin–orbit coupling, and then at the Boltzmann equation", "program": "dft"}, "structure": {"cell": {"a": 15.768, "b": 4.051, "c": 18.181, "beta": 112.92}, "sites": [["Y", "4i", 0.2646, 0, 0.7181], ["Y", "4i", 0.4275, 0, 0.0936], ["Ni", "4i", 0.0074, 0, 0.6367], ["Ni", "4i", 0.2269, 0, 0.8988], ["Ni", "4i", 0.3109, 0, 0.4322], ["Al", "2a", 0, 0, 0], ["Al", "4i", 0.0807, 0, 0.1869], ["Al", "4i", 0.09, 0, 0.551], ["Al", "4i", 0.0907, 0, 0.7801], ["Al", "4i", 0.1448, 0, 0.3579], ["Al", "4i", 0.2017, 0, 0.0208], ["Al", "4i", 0.255, 0, 0.546], ["Al", "4i", 0.2753, 0, 0.1756], ["Al", "4i", 0.3769, 0, 0.9047], ["Al", "4i", 0.391, 0, 0.3376], ["Al", "4i", 0.4321, 0, 0.5599], ["Al", "4i", 0.4677, 0, 0.7179]], "relaxed_in": "r²SCAN", "starting_structure": "a calculated one from the Materials Project"}, "ground_state": {"method": "r²SCAN", "program": "dft", "energy_above_hull_meV_per_atom": 4, "magnetic_order": "none"}, "notes_on_the_results": {"notes": ["No value is given. The calculation needed more memory than a run is given here. For the linear response, the crystal was first relaxed again in PBEsol, where its volume is 0.8% smaller. It's in PBEsol since the DFT code's linear response in r²SCAN could have outlasted the time that we give a run."]}, "run_times": {"this_calculation": ["PBEsol single point (33 atoms, 24 k-points): 17 s on 4 vCPUs (Intel Xeon).", "PBEsol single point (33 atoms, 225 k-points): 36 s on 16 vCPUs (Intel Xeon).", "PBEsol relaxation (33 atoms, 80 k-points, 5 steps): 22 s on 16 vCPUs (Intel Xeon).", "PBEsol DFPT electron–phonon coupling with its ground state, Boltzmann resistivity and Eliashberg equations, out of memory (33 atoms, 135 k-points, 5-point q-mesh): 5.2 h on 60 vCPUs (AMD EPYC).", "PBEsol DFPT electron–phonon coupling with its ground state, Boltzmann resistivity and Eliashberg equations, out of memory (33 atoms, 135 k-points, 5-point q-mesh): 12 h on 60 vCPUs (Intel Xeon).", "Together these used 1058 vCPU-hours."]}}